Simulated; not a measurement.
{"property": "core-level binding energies and their shifts (XPS)", "surface": "hydroxylated α-Al₂O₃(0001), with 15.3 bridging OH per nm²", "species": "What this step leaves on the surface.", "step": "Neutral ligand's displacement, on hydroxylated α-Al₂O₃(0001), with 15.3 bridging OH per nm²: a surface O displaces CO from Ru(dmbd)(CO)₃", "equation": "Ru(dmbd)(CO)₃ → Ru(dmbd)(CO)₂* + CO", "notation": "A star marks what is bound to the surface. dmbd is 2,3-dimethylbutadiene and CO is carbonyl.", "molecules": ["Ru(dmbd)(CO)₃, tricarbonyl(2,3-dimethylbutadiene)ruthenium", "CO, carbon monoxide"], "structure_from": "r²SCAN+rVV10 in our DFT code relaxed it, after a search with a learned potential. In that functional the step's energy is +0.49 eV, where a negative one is downhill. That doesn't show that the step occurs, and the product may have lower forms.", "series": ["Core levels after a step on several surfaces: a surface X displaces CO from Ru(dmbd)(CO)₃, changing the surface", "Core levels after a step on hydroxylated α-Al₂O₃(0001), with 15.3 bridging OH per nm²: a surface O displaces CO from a precursor of Ru, changing the rest of the precursor"], "slab": "The slab was cut from the bulk crystal, with 4 Al–O₃–Al layers, of which the lowest is held. Each outer Al was replaced by three H. Its back is bare and relaxed. Here its cell has 49 Al, 86 O, 31 H, Ru and 8 C in all, on 1.37 nm², which makes 0.73 of the added species per nm².", "definition": "A binding energy is the energy that takes one electron out of that atom's core shell, with the other electrons relaxed and the nuclei held, as in the main line of an X-ray photoelectron spectrum (XPS). It counts from the clean face's vacuum level, with the substrate's own lines held where they are on the clean face, as spectra are aligned in practice. A measured spectrum counts from the sample's Fermi level, and so lies several eV lower, so it's the distances between the lines here, the substrate's included, that compare with one. A shift is this line less the other, so that a positive one is a higher binding energy. Its initial-state part is the change in the depth of the shell's Kohn–Sham level without a hole, and its final-state part is the rest, which is negative where the hole is better screened. Satellites, multiplets and vibrations are left out.", "method": "Plane-wave PAW DFT in VASP 6.6.1, in r²SCAN, HSE06 and PBEsol, all on that one structure, with a cutoff of 450 eV, real-space projectors, Gaussian smearing of 0.05 eV, the Γ point, and the Coulomb kernel cut off across the vacuum. The PAW files are Al_GW, O, H, Ru and C. Each energy is the difference of two self-consistent total energies, with and without the hole (ΔSCF). The hole is spherical and has no spin, and the rest of the core is frozen. The runs have no spin. The electron leaves the slab. Our own classical correction turns the thin slab, with a hole in every cell, into a thick solid with one hole. It treats the hole as a charge in a layered dielectric (after Komsa and Pasquarello, Phys. Rev. Lett. 110, 095505, 2013), whose permittivity is the slab's own answer to a field in r²SCAN. With a hole the bands' fillings are held, with few or no empty bands, so VASP's warnings of too few bands and of their order are expected. The energy is minimised until a step gains under 3 meV, or for at most 16 steps (twice, if those still gain over 30), in PBEsol from the ground state's orbitals, and then in each other functional from the last one's. That aims at the state which grows out of the ground state, though where the hole pulls an empty level down, electrons can drift into it. Charges are Bader's, from critic2, and count the hole's own. They're only a rough guide to a shift, since a hole makes its atom's basin swell, and the border between two atoms of one element moves easily. So a species' gain of Bader electrons overstates what the hole draws from the slab, most of all where its atom is bonded to the surface. A bond here is a distance within about 0.4 Å of the sum of two covalent radii.", "scale": "The calculation gives only differences, so each functional is made to match one measured line of each element, which no shift depends on: Ru 3d5/2 at 280 eV from the Fermi level in ruthenium (as given by the X-Ray Data Booklet), with HSE06 made to match r²SCAN on RuCp2 gas instead; O 1s at 539.9 eV in H2O gas (as given by Ozaki et al., 2016); C 1s at 290.84 eV in CH4 gas (as given by Wang and Chong, 2025); Al 2p3/2 at 72.7 eV from the Fermi level in aluminium (as given by Preobrajenski et al., 2021), with HSE06 made to match r²SCAN on AlCl3 gas instead. ", "known_errors": "Our lab check was on OH, water and small molecules on oxides, half of them on TiO₂. r²SCAN missed 14 measured shifts between two lines of one element in one sample by 0.30 eV on average, or 11% of their mean size (HSE06 by 0.31 eV and PBEsol by 0.29 eV), and by 1.1 at most, and had the right sign in 14 of the 14 of 0.2 eV or more. It missed 4 distances between lines of unlike elements by 0.34 eV on average, or 0.16% (HSE06 by 0.26 eV and PBEsol by 0.53 eV), and by 0.5 at most. That met our own marks. It had no case like this one, with such a species on this sort of substrate, so these values' errors may be larger. A transition metal's own line in a compound is less sure: r²SCAN missed 6 measured shifts of Ti, Cr, Fe and Co between gases by 0.45 eV on average, or 18% (HSE06 by 0.30 eV). The scale of Ru and Al is set in a metallic crystal, and carries over to other materials less well. On such scales r²SCAN's binding energies of gases were off from measurements by -0.1 to +0.1 eV for Sn, -1.2 to -0.3 eV for Ti, -1.1 to -0.3 eV for Cr, +0.3 to +0.4 eV for Fe and +0.2 to +0.9 eV for Co (at most 0.3%), and no other element was tested. A distance between such a line and another element's has that error too, and shifts between like compounds should be surer. On the molecules by which we chose the PAW files, r²SCAN's shifts differed on average from those of all-electron PySCF, whose whole core relaxes, by 0.34 eV for Ru (5%; 3 molecules; 0.07 eV in the final-state part alone), 0.03 eV for O (2%; 8 molecules; 0.05 eV in the final-state part alone), 0.05 eV for C (1%; 10 molecules; 0.03 eV in the final-state part alone) and 0.15 eV for Al (6%; 6 molecules; 0.09 eV in the final-state part alone). In tests on a few insulators and semiconductors, a line moved by 0.03 eV on average and 0.16 at most with the holes twice as far apart, at the same coverage (21 holes, in PBEsol); by 0.03 eV on average and 0.10 at most with a thicker slab (9 holes, in PBEsol); by 0.01 eV on average and 0.08 at most with a finer k-mesh (15 holes, in PBEsol); by 0.03 eV on average and 0.13 at most with a cutoff of 600 eV and exact projectors (9 holes, in r²SCAN). Between our thin slabs of one compound, the distance of the substrate's own lines from each other varies by up to about 0.4 eV (0.7 in SrTiO₃). No shift of a surface species from a free molecule was checked against measurements, and such a one also has the error of the face's vacuum level. The lines are for this coverage, and include the field of the species in the other cells. In three PBEsol tests outside metals, a quarter of the coverage moved a line by 0.14 to 0.37 eV, or 14 to 27% of the species' change to the vacuum level. A line also depends on its structure: bonds 0.02 Å shorter moved one molecule's Hf 4f by 0.22 eV.", "substrate": {"about": "Its own lines are of a hole on one atom near the clean slab's middle, which is only 4 Å under its outermost atoms, moved by their initial-state shifts to the mean of that element's atoms there.", "binding_energy_eV": {"Al 2p3/2": {"r²SCAN": 77.52, "HSE06": 77.42, "PBEsol": 77.28}, "O 1s": {"r²SCAN": 534.24, "HSE06": 534.16, "PBEsol": 534.34}}, "standard_deviation_of_those_atoms'_levels_in_r²SCAN_eV": {"Al": 0.13, "O": 0.04}, "electronic_permittivity_in_the_slab's_middle_in_r²SCAN": 3.1, "change_of_the_vacuum_level_from_the_clean_face's_in_r²SCAN_eV": 0.08}, "lines": [{"line": "Ru 3d5/2", "atom": "Ru1", "which_is": "Ru in C8H10O2Ru, bonded to 6 C, and to O of the surface", "atoms_like_it_with_itself": 1, "bond_lengths_ang": {"C": [1.88, 1.88, 2.16, 2.16, 2.23, 2.24], "surface O": [2.33]}, "height_over_the_clean_face's_outermost_heavy_atom_ang": 2.4, "binding_energy_eV": {"r²SCAN": 285.82, "HSE06": 285.72, "PBEsol": 285.63}, "shifts": [{"from": "free Ru(dmbd)(CO)3's Ru bonded to 7 C", "eV": {"r²SCAN": -1.58, "HSE06": -1.54, "PBEsol": -1.59}, "initial-state_part_in_r²SCAN_eV": -0.87, "final-state_part_in_r²SCAN_eV": -0.71}], "in_r²SCAN": {"bader_charge_without_and_with_the_hole_e": [0.79, 0.46], "species'_gain_of_bader_electrons_with_the_hole": 0.14, "correction_for_the_hole's_images_already_included_eV": 2.64}}, {"line": "O 1s", "atom": "O2", "which_is": "O in C8H10O2Ru, bonded to C", "atoms_like_it_with_itself": 2, "bond_lengths_ang": {"C": [1.16]}, "height_over_the_clean_face's_outermost_heavy_atom_ang": 3.1, "binding_energy_eV": {"r²SCAN": 537.7, "HSE06": 537.79, "PBEsol": 537.68}, "shifts": [{"from": "the substrate's own line", "eV": {"r²SCAN": 3.46, "HSE06": 3.63, "PBEsol": 3.34}, "initial-state_part_in_r²SCAN_eV": 3.51, "final-state_part_in_r²SCAN_eV": -0.05}, {"from": "free Ru(dmbd)(CO)3's O bonded to C", "eV": {"r²SCAN": -1.46, "HSE06": -1.44, "PBEsol": -1.5}, "initial-state_part_in_r²SCAN_eV": -0.67, "final-state_part_in_r²SCAN_eV": -0.79}], "in_r²SCAN": {"bader_charge_without_and_with_the_hole_e": [-1.18, -0.7], "species'_gain_of_bader_electrons_with_the_hole": 0.12, "range_of_the_like_atoms'_initial-state_shifts_from_this_one_eV": [0.0, 0.07], "correction_for_the_hole's_images_already_included_eV": 2.63}}, {"line": "C 1s", "atom": "C3", "which_is": "C in C8H10O2Ru, bonded to O and Ru", "atoms_like_it_with_itself": 2, "bond_lengths_ang": {"O": [1.16], "Ru": [1.88]}, "height_over_the_clean_face's_outermost_heavy_atom_ang": 2.7, "binding_energy_eV": {"r²SCAN": 291.46, "HSE06": 291.93, "PBEsol": 291.43}, "shifts": [{"from": "free Ru(dmbd)(CO)3's C bonded to O and Ru", "eV": {"r²SCAN": -1.55, "HSE06": -1.51, "PBEsol": -1.57}, "initial-state_part_in_r²SCAN_eV": -0.72, "final-state_part_in_r²SCAN_eV": -0.83}], "in_r²SCAN": {"bader_charge_without_and_with_the_hole_e": [0.94, 0.37], "species'_gain_of_bader_electrons_with_the_hole": 0.14, "correction_for_the_hole's_images_already_included_eV": 2.62}}, {"line": "C 1s", "atom": "C4", "which_is": "C in C8H10O2Ru, bonded to 2 H, C and Ru", "atoms_like_it_with_itself": 2, "bond_lengths_ang": {"H": [1.09, 1.09], "C": [1.44], "Ru": [2.24]}, "height_over_the_clean_face's_outermost_heavy_atom_ang": 2.8, "binding_energy_eV": {"r²SCAN": 288.41, "HSE06": 288.42, "PBEsol": 288.54}, "shifts": [{"from": "free Ru(dmbd)(CO)3's C bonded to 2 H, C and Ru", "eV": {"r²SCAN": -1.41, "HSE06": -1.4, "PBEsol": -1.42}, "initial-state_part_in_r²SCAN_eV": -0.62, "final-state_part_in_r²SCAN_eV": -0.79}], "in_r²SCAN": {"bader_charge_without_and_with_the_hole_e": [-0.17, -1.2], "species'_gain_of_bader_electrons_with_the_hole": 0.12, "correction_for_the_hole's_images_already_included_eV": 2.62}}, {"line": "C 1s", "atom": "C5", "which_is": "C in C8H10O2Ru, bonded to 3 C and Ru", "atoms_like_it_with_itself": 2, "bond_lengths_ang": {"C": [1.43, 1.44, 1.5], "Ru": [2.16]}, "height_over_the_clean_face's_outermost_heavy_atom_ang": 4.0, "binding_energy_eV": {"r²SCAN": 289.83, "HSE06": 289.92, "PBEsol": 289.93}, "shifts": [{"from": "free Ru(dmbd)(CO)3's C bonded to 3 C and Ru", "eV": {"r²SCAN": -1.19, "HSE06": -1.15, "PBEsol": -1.21}, "initial-state_part_in_r²SCAN_eV": -0.46, "final-state_part_in_r²SCAN_eV": -0.73}], "in_r²SCAN": {"bader_charge_without_and_with_the_hole_e": [-0.1, -1.18], "species'_gain_of_bader_electrons_with_the_hole": 0.15, "correction_for_the_hole's_images_already_included_eV": 2.69}}, {"line": "C 1s", "atom": "C6", "which_is": "C in C8H10O2Ru, bonded to 3 H and C", "atoms_like_it_with_itself": 2, "bond_lengths_ang": {"H": [1.09, 1.09, 1.09], "C": [1.5]}, "height_over_the_clean_face's_outermost_heavy_atom_ang": 5.2, "binding_energy_eV": {"r²SCAN": 289.84, "HSE06": 289.85, "PBEsol": 289.81}, "shifts": [{"from": "free Ru(dmbd)(CO)3's C bonded to 3 H and C", "eV": {"r²SCAN": -1.08, "HSE06": -1.05, "PBEsol": -1.1}, "initial-state_part_in_r²SCAN_eV": -0.45, "final-state_part_in_r²SCAN_eV": -0.63}], "in_r²SCAN": {"bader_charge_without_and_with_the_hole_e": [-0.01, -1.09], "species'_gain_of_bader_electrons_with_the_hole": 0.11, "correction_for_the_hole's_images_already_included_eV": 2.84}}, {"line": "O 1s", "atom": "O7", "which_is": "surface O bonded to H and 2 Al, and to Ru of the species", "atoms_like_it_with_itself": 1, "bond_lengths_ang": {"H": [0.98], "Al": [1.88, 2.05], "species Ru": [2.33]}, "hydrogen_bonds": ["donated to O, 2.09 Å from the H", "donated to O, 2.04 Å from the H"], "height_over_the_clean_face's_outermost_heavy_atom_ang": 0.1, "binding_energy_eV": {"r²SCAN": 535.7, "HSE06": 535.63, "PBEsol": 535.74}, "shifts": [{"from": "the substrate's own line", "eV": {"r²SCAN": 1.46, "HSE06": 1.47, "PBEsol": 1.4}, "initial-state_part_in_r²SCAN_eV": 1.4, "final-state_part_in_r²SCAN_eV": 0.06}], "in_r²SCAN": {"bader_charge_without_and_with_the_hole_e": [-1.44, -0.92], "correction_for_the_hole's_images_already_included_eV": 2.37}}], "agreement_of_the_functionals": {"shifts_whose_sign_they_agree_on": 8, "shifts_whose_sign_they_disagree_on": 0, "their_mean_span": "0.08 eV, or 5% of the shifts' mean size"}, "clean_face's_top_atoms'_binding_energies_in_r²SCAN_eV": ["O bonded to H and 2 Al, 0.0 Å deep: 535.89", "O bonded to 4 Al, 2.2 Å deep: 534.48"], "structure": {"about": "In Å, with z along the outward normal. The atoms with lines are numbered, and the rest of the species and the slab's nearest atoms follow.", "cell_ang": [[12.576, 0.0, 0.0], [-6.288, 10.891, 0.0], [0.0, 0.0, 23.0]], "atoms": ["Ru1 0.00 0.00 0.00", "O2 -0.65 -2.89 0.63", "C3 -0.39 -1.81 0.29", "C4 -2.11 0.63 0.41", "C5 -1.31 0.60 1.61", "C6 -1.70 -0.27 2.77", "O7 0.21 -0.08 -2.32", "C -0.14 1.42 1.62", "C 0.79 1.47 2.80", "C 0.13 2.18 0.44", "H -2.94 -0.07 0.39", "H -2.35 1.58 -0.04", "H -2.33 -1.09 2.44", "H -0.84 -0.68 3.30", "H -2.27 0.33 3.49", "H 0.89 0.51 3.30", "H 0.42 2.20 3.53", "H 1.78 1.80 2.49", "H 1.08 2.71 0.44", "H -0.67 2.75 -0.04", "C 1.83 -0.26 0.30", "O 2.94 -0.38 0.61", "H 0.96 0.54 -2.42", "Al 0.58 -1.62 -3.32", "H -1.15 1.66 -1.62", "Al -1.23 0.45 -3.69", "H 1.39 2.67 -1.59", "H -2.20 -0.28 -1.58", "H -0.17 -3.09 -1.65", "H 3.43 0.09 -1.61", "H 2.32 -1.91 -1.57", "O -1.46 1.92 -2.49", "O -2.37 -0.52 -2.50", "O -0.79 -1.14 -4.56", "H -3.57 2.08 -2.42", "O 1.70 -0.66 -4.56", "O -0.55 -2.75 -2.46", "O 2.12 -2.09 -2.49", "O -0.03 1.58 -4.59", "O 1.22 2.56 -2.52", "O 3.05 0.37 -2.45", "H -4.64 -1.48 -1.62", "O -0.73 4.57 -2.43", "H -1.31 -4.94 -1.58", "O -4.32 1.47 -2.43", "H 2.50 4.74 -1.61"]}, "run_times": ["the ground state of a slab in VASP, in PBEsol and then r²SCAN and then HSE06, with its answer to a field (175 atoms): 2,455 s on 16 vCPUs (AMD EPYC).", "a core hole of a slab in VASP, in PBEsol and then r²SCAN and then HSE06, 7 runs (175 atoms): 722 to 1,548 s each on 16 vCPUs (AMD EPYC, Intel Xeon)."]}